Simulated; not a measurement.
{"formula": "V2IrPd3", "space_group": "Pmm2", "property": "altermagnetism and spin splitting", "method": {"name": "r²SCAN", "program": "dft", "known_error": "Its classing of a given order agreed with a second analysis for all 137 antiferromagnets in our tests, so it is as sure as the calculated order and structure."}, "notes": ["In the calculated order, spins are opposed in all of the V1–V1 pairs at 2.75 Å and in none of the V2–V2 pairs at 2.75 Å. An element's sites are numbered as they come in the structure. The real crystal's pattern can be another.", "The values leave out spin–orbit coupling.", "The remaining notes are on the crystal's structure and ground state.", "r²SCAN can give a metal moments that are too large, or that the real one lacks, and can choose the wrong order."], "caution": "The crystal's structure or ground state is in some doubt; see the notes after the results.", "structure": {"cell": {"a": 2.746, "b": 3.722, "c": 8.362}, "sites": [["V", "1a", 0, 0, 0], ["V", "1d", 0.5, 0.5, 0.4842], ["Ir", "1a", 0, 0, 0.3398], ["Pd", "1a", 0, 0, 0.6622], ["Pd", "1d", 0.5, 0.5, 0.1596], ["Pd", "1d", 0.5, 0.5, 0.837]], "relaxed_in": "r²SCAN", "starting_structure": "a calculated one from the Open Quantum Materials Database"}, "values": {"is_altermagnet": false, "largest_spin_moment_within_a_sphere_μB": 1.38}, "ground_state": {"method": "r²SCAN", "program": "dft", "energy_above_hull_meV_per_atom": 78, "magnetic_order": "antiferromagnetic", "kind_of_order_is_decided_in_this_method": false}, "notes_on_the_results": {"notes": ["It isn't an altermagnet, since a translation takes one spin's atoms to the other's, which makes the two spins' bands the same at every k-point. None of the orders that were searched is one.", "The remaining notes are on the crystal's structure and ground state.", "The magnetic order is undecided, since the lowest states are too close to rank with confidence."]}}